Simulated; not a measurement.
{"subject": "Diffusion of Cu as an interstitial, at charge +1, along the Σ5 (210)[001] symmetric tilt boundary of Si (diamond)", "series": ["Interstitials diffusing along the Σ5 (210)[001] symmetric tilt boundary of Si (diamond), in which the moving element or its charge changes", "Diffusion of Cu as an interstitial, at charge +1, along grain boundaries of Si (diamond), in which the boundary changes"], "method": "Plane-wave PAW r²SCAN, at a cutoff of 450 eV, with no spin–orbit coupling, zero-point energy, tunnelling or entropy. The periodic cell has 144 sites and one defect, 10.2 Å from its images. Its size is fixed, as are the atoms at its second boundary, 14.6 Å away. The perfect crystal's cell has 216 sites, and meshes that are about as dense. A learned potential proposed the defect's forms and the hops between them, some of several atoms at once, within about 4.5 Å of the boundary. An optimiser of ours then relaxed on r²SCAN's forces the forms that might be lowest, and the forms and saddles of the lowest routes, aiming at 0.03 eV/Å, on 5 k-points and with a Gaussian smearing of 0.01 eV. Those runs had no spin. Hops in which atoms pass from site to site in a ring round the cell were left out. Each relaxed hop was traced from end to end, in steps that move no atom by more than about 0.7 Å, so a short one may have no points but its ends and its top. No frequencies were calculated. Each energy is a single point on 5 k-points, with a search for lower electronic states, extrapolated from a smearing of 0.01 eV. In the hybrids that search is the program's lighter one. The other methods are such single points on r²SCAN's deciding structures, on 5 k-points, scaled to their own volume of Si: HSE06 (360 eV, lengths × 0.999), DD-PBE0 (360 eV, lengths × 1.0024) and PBEsol (360 eV, lengths × 0.9978). Lengths, charges and moments are r²SCAN's. DD-PBE0 is a dielectric-dependent hybrid, whose share of exact exchange, 0.085, is one over r²SCAN's electronic permittivity of the host. The cell's charge is fixed, on a uniform background, with no correction for its images. Levels are means over the k-points, counted from the perfect crystal's valence edge. One with little share near the defect is the host's. The cell's charge bends the bands, and so shifts them by tenths of an eV or more. A route is a chain of hops that carries Cu on without end, at least partly along the named direction, and its migration barrier is its highest point over that defect's lowest form. Each migration barrier counts from the lowest state in its own cell, so where the boundary binds the mover it can have a higher one than the crystal and still carry more.", "known_errors": "In random cases with a gap, a second search, twice as hard and on another potential, changed the easiest direction's value by 0.14 eV on average (10% of the mean value), and by over 0.1 eV in 2 of 12, and the other direction's by 0.05 eV on average (3% of the mean value), and by over 0.1 eV in 1 of 10. In tests, mostly of metals' grain boundaries, a new search in a cell of about twice the area changed the easiest direction's value by 0.15 eV on average (8% of the mean value), and by over 0.1 eV in 7 of 12, and the other direction's by 0.13 eV on average (6% of the mean value), and by over 0.1 eV in 3 of 11. One ordered boundary or interface at 0 K isn't a real one, which is more disordered and has many routes.", "lab_check": "Too few measurements could be compared to pass or fail our migration barriers in semiconductors. The mean error of r²SCAN was 1.39 eV for 5 activation energies of guests in polycrystalline Si, two of them of one guest (51% of their size, with 4 of ours too low). A dopant's measured one includes the cost of forming the defect that carries it, which a migration barrier doesn't. Counted instead from the dopant on its site, as we did only afterwards, As's two values are 30 and 33% too low.", "clean_boundary": {"method": "r²SCAN", "crystal": "diamond", "sigma": 5, "disorientation_deg": 36.87, "energy_J_m2": 0.424, "excess_volume_A": 0.03, "work_of_separation_J_m2": 2.96, "roomiest_hole_radius_A": 2.53, "roomiest_hole_radius_in_the_bulk_A": 2.36, "repeat_in_coincidence_cells": 1, "found_by": "A search of 1,396 trials on interatomic potentials, ranked by the learned PET-MAD, varied the grains' slide, the boundary's number of atoms and its repeat, at the crystal's composition. r²SCAN relaxed the lowest candidates, and this is the lowest of those that ended soundly, or the simplest that ties with it."}, "gap_of_the_perfect_crystal_eV": {"r²SCAN": 0.77, "HSE06": 1.14, "DD-PBE0": 0.99, "PBEsol": 0.47}, "in_the_perfect_crystal": [{"defect": "Cu as an interstitial", "searched": {"PET-MAD": {"starts": 59, "forms": 4, "paths": 26}, "r²SCAN": {"forms": 2, "paths": 1}}, "forms": [{"form": "A", "Cu": {"neighbours_A": {"Si": [2.43, 2.43, 2.43, 2.43, 2.74, 2.74, 2.74, 2.74, 2.74, 2.74]}, "next_atom_beyond_those_A": 4.52, "Voronoi_volume_A3": 15.2, "Bader_charge_e": 0.21}, "levels": {"r²SCAN": {"highest_filled": {"eV": -0.16, "share_near_the_defect": 0.04}, "lowest_empty": {"eV": 0.75, "share_near_the_defect": 0.26}}, "HSE06": {"highest_filled": {"eV": -0.16, "share_near_the_defect": 0.04}, "lowest_empty": {"eV": 1.17, "share_near_the_defect": 0.23}}}, "over_the_lowest_form_eV": {"r²SCAN": 0.0}}], "main_hops": [{"hop": 1, "between_forms": ["A", "A"], "atoms_that_move_A": [["Cu", 2.36]], "Cu_at_the_top": {"neighbours_A": {"Si": [2.35, 2.35, 2.35, 2.36, 2.36, 2.36]}, "next_atom_beyond_those_A": 3.51, "Voronoi_volume_A3": 15.9, "Bader_charge_e": -0.02}, "levels": {"r²SCAN": {"highest_filled": {"eV": -0.15, "share_near_the_defect": 0.07}, "lowest_empty": {"eV": 0.88, "share_near_the_defect": 0.19}}, "HSE06": {"highest_filled": {"eV": -0.15, "share_near_the_defect": 0.07}, "lowest_empty": {"eV": 1.25, "share_near_the_defect": 0.18}}}, "top_over_its_two_ends_eV": {"r²SCAN": [0.07, 0.07]}, "top_over_the_lowest_form_eV": {"r²SCAN": 0.07}}], "lowest_route_in_any_direction": {"hops_in_a_repeat": 2, "repeat_A": 3.85, "highest_hop": 1, "migration_barrier_eV": {"r²SCAN": 0.07, "HSE06": 0.15, "DD-PBE0": 0.12, "PBEsol": 0.13}}}], "at_the_boundary": [{"defect": "Cu as an interstitial", "searched": {"PET-MAD": {"starts": 116, "forms": 22, "paths": 223}, "r²SCAN": {"forms": 11, "paths": 5, "further_tops_looked_at": 3}}, "forms": [{"form": "A", "Cu": {"height_A": 0.0, "neighbours_A": {"Si": [2.5, 2.51, 2.52, 2.59, 2.59, 2.6, 2.6]}, "next_atom_beyond_those_A": 3.43, "Voronoi_volume_A3": 18.0}, "levels": {"r²SCAN": {"highest_filled": {"eV": -0.35, "share_near_the_defect": 0.01}, "lowest_empty": {"eV": 0.8, "share_near_the_defect": 0.27}}, "HSE06": {"highest_filled": {"eV": -0.34, "share_near_the_defect": 0.01}, "lowest_empty": {"eV": 1.19, "share_near_the_defect": 0.26}}}, "over_the_lowest_form_eV": {"r²SCAN": 0.0}}, {"form": "B", "Cu": {"height_A": 1.85, "neighbours_A": {"Si": [2.38, 2.39, 2.41, 2.42, 2.43, 2.66]}, "next_atom_beyond_those_A": 2.94, "Voronoi_volume_A3": 16.9, "Bader_charge_e": 0.09}, "levels": {"r²SCAN": {"highest_filled": {"eV": -0.33, "share_near_the_defect": 0.01}, "lowest_empty": {"eV": 0.78, "share_near_the_defect": 0.35}}}, "over_the_lowest_form_eV": {"r²SCAN": 0.18}}, {"form": "C", "Cu": {"height_A": 0.06, "neighbours_A": {"Si": [2.38, 2.39, 2.47, 2.56, 2.61, 2.68, 2.7]}, "next_atom_beyond_those_A": 3.03, "Voronoi_volume_A3": 17.0}, "levels": {"r²SCAN": {"highest_filled": {"eV": -0.35, "share_near_the_defect": 0.01}, "lowest_empty": {"eV": 0.67, "share_near_the_defect": 0.37}}}, "over_the_lowest_form_eV": {"r²SCAN": 0.29}}, {"form": "D", "Cu": {"height_A": 2.93, "neighbours_A": {"Si": [2.4, 2.43, 2.45, 2.47, 2.52, 2.66, 2.7, 2.82, 2.84, 2.87]}, "next_atom_beyond_those_A": 4.29, "Voronoi_volume_A3": 15.1, "Bader_charge_e": 0.17}, "levels": {"r²SCAN": {"highest_filled": {"eV": -0.32, "share_near_the_defect": 0.01}, "lowest_empty": {"eV": 0.84, "share_near_the_defect": 0.33}}}, "over_the_lowest_form_eV": {"r²SCAN": 0.35}}, {"form": "E", "Cu": {"height_A": 2.56, "neighbours_A": {"Si": [2.36, 2.4, 2.42, 2.5, 2.59, 2.6, 2.66, 2.73, 2.89, 3.03]}, "next_atom_beyond_those_A": 4.14, "Voronoi_volume_A3": 15.1, "Bader_charge_e": 0.15}, "levels": {"r²SCAN": {"highest_filled": {"eV": -0.33, "share_near_the_defect": 0.01}, "lowest_empty": {"eV": 0.85, "share_near_the_defect": 0.32}}}, "over_the_lowest_form_eV": {"r²SCAN": 0.38}}], "main_hops": [{"hop": 1, "between_forms": ["A", "B"], "atoms_that_move_A": [["Cu", 2.98]], "Cu_at_the_top": {"height_A": 1.29, "neighbours_A": {"Si": [2.38, 2.39, 2.46, 2.51, 2.52]}, "next_atom_beyond_those_A": 2.91, "Voronoi_volume_A3": 18.1}, "levels": {"r²SCAN": {"highest_filled": {"eV": -0.34, "share_near_the_defect": 0.02}, "lowest_empty": {"eV": 0.7, "share_near_the_defect": 0.43}}, "HSE06": {"highest_filled": {"eV": -0.34, "share_near_the_defect": 0.02}, "lowest_empty": {"eV": 1.11, "share_near_the_defect": 0.41}}}, "top_over_its_two_ends_eV": {"r²SCAN": [0.34, 0.17]}, "top_over_the_lowest_form_eV": {"r²SCAN": 0.34}}, {"hop": 2, "between_forms": ["A", "D"], "atoms_that_move_A": [["Cu", 3.25]], "Cu_at_the_top": {"height_A": 2.58, "neighbours_A": {"Si": [2.34, 2.35, 2.37, 2.39, 2.47, 2.48]}, "next_atom_beyond_those_A": 2.9, "Voronoi_volume_A3": 15.5}, "levels": {"r²SCAN": {"highest_filled": {"eV": -0.33, "share_near_the_defect": 0.02}, "lowest_empty": {"eV": 0.87, "share_near_the_defect": 0.34}}}, "top_over_its_two_ends_eV": {"r²SCAN": [0.37, 0.02]}, "top_over_the_lowest_form_eV": {"r²SCAN": 0.37}}, {"hop": 3, "between_forms": ["E", "B"], "atoms_that_move_A": [["Cu", 1.67]], "Cu_at_the_top": {"height_A": 2.48, "neighbours_A": {"Si": [2.35, 2.36, 2.39, 2.53, 2.53, 2.62, 2.65, 2.79]}, "next_atom_beyond_those_A": 2.99, "Voronoi_volume_A3": 15.2, "Bader_charge_e": 0.13}, "levels": {"r²SCAN": {"highest_filled": {"eV": -0.33, "share_near_the_defect": 0.01}, "lowest_empty": {"eV": 0.86, "share_near_the_defect": 0.33}}, "HSE06": {"highest_filled": {"eV": -0.32, "share_near_the_defect": 0.01}, "lowest_empty": {"eV": 1.25, "share_near_the_defect": 0.3}}}, "top_over_its_two_ends_eV": {"r²SCAN": [0.0, 0.2]}, "top_over_the_lowest_form_eV": {"r²SCAN": 0.38}}, {"hop": 4, "between_forms": ["C", "B"], "atoms_that_move_A": [["Cu", 2.48]], "Cu_at_the_top": {"height_A": 0.94, "neighbours_A": {"Si": [2.35, 2.39, 2.45, 2.59, 2.65, 2.8]}, "next_atom_beyond_those_A": 3.03, "Voronoi_volume_A3": 17.6}, "levels": {"r²SCAN": {"highest_filled": {"eV": -0.34, "share_near_the_defect": 0.02}, "lowest_empty": {"eV": 0.69, "share_near_the_defect": 0.4}}, "HSE06": {"highest_filled": {"eV": -0.34, "share_near_the_defect": 0.02}, "lowest_empty": {"eV": 1.09, "share_near_the_defect": 0.38}}}, "top_over_its_two_ends_eV": {"r²SCAN": [0.1, 0.21]}, "top_over_the_lowest_form_eV": {"r²SCAN": 0.38}}, {"hop": 5, "between_forms": ["E", "D"], "atoms_that_move_A": [["Cu", 2.31]], "Cu_at_the_top": {"height_A": 2.63, "neighbours_A": {"Si": [2.31, 2.32, 2.37, 2.42, 2.44, 2.58]}, "next_atom_beyond_those_A": 2.92, "Voronoi_volume_A3": 15.4}, "levels": {"r²SCAN": {"highest_filled": {"eV": -0.33, "share_near_the_defect": 0.02}, "lowest_empty": {"eV": 0.89, "share_near_the_defect": 0.35}}, "HSE06": {"highest_filled": {"eV": -0.32, "share_near_the_defect": 0.02}, "lowest_empty": {"eV": 1.27, "share_near_the_defect": 0.33}}}, "top_over_its_two_ends_eV": {"r²SCAN": [0.05, 0.08]}, "top_over_the_lowest_form_eV": {"r²SCAN": 0.43}}], "lowest_route_along_[001]": {"hops_in_a_repeat": 4, "repeat_A": {"[001]": 5.44, "[1-20]": 0.0}, "highest_hop": 4, "migration_barrier_eV": {"r²SCAN": 0.38, "HSE06": 0.38, "DD-PBE0": 0.37, "PBEsol": 0.36}}, "lowest_route_along_[1-20]": {"hops_in_a_repeat": 4, "repeat_A": {"[001]": 2.72, "[1-20]": 6.09}, "highest_hop": 5, "migration_barrier_eV": {"r²SCAN": 0.43, "HSE06": 0.51, "DD-PBE0": 0.46, "PBEsol": 0.39}}}], "result": {"in the perfect crystal": {"migration_barrier_eV": {"r²SCAN": 0.07, "HSE06": 0.15, "DD-PBE0": 0.12, "PBEsol": 0.13}}, "along [001]": {"migration_barrier_eV": {"r²SCAN": 0.38, "HSE06": 0.38, "DD-PBE0": 0.37, "PBEsol": 0.36}}, "along [1-20]": {"migration_barrier_eV": {"r²SCAN": 0.43, "HSE06": 0.51, "DD-PBE0": 0.46, "PBEsol": 0.39}}, "easiest_direction_less_the_perfect_crystal_eV": {"r²SCAN": 0.32, "HSE06": 0.22, "DD-PBE0": 0.24, "PBEsol": 0.22}, "agreement": "The methods agree on the sign. In r²SCAN, HSE06, DD-PBE0 and PBEsol the migration barrier is higher along the boundary. They span 0.10 eV, or 31% of the largest. A charged cell gives no segregation energy, so this doesn't say whether the boundary carries more or less than the crystal. A barrier can be higher only because the defect is bound.", "log10_rates": {"about": "The common logarithm of (kT/h) exp(−E/kT), per second, with that migration barrier as E. The prefactor is assumed, and entropies and correlation are left out, so it may be off by a few powers of ten. It's for a defect that is already there.", "at_400_C": {"easiest direction": {"r²SCAN": 10.3, "HSE06": 10.3, "DD-PBE0": 10.4, "PBEsol": 10.5, "spread": 0.2}, "perfect crystal": {"r²SCAN": 12.6, "HSE06": 12.0, "DD-PBE0": 12.2, "PBEsol": 12.2, "spread": 0.6}}, "at_1000_C": {"easiest direction": {"r²SCAN": 11.9, "HSE06": 11.9, "DD-PBE0": 12.0, "PBEsol": 12.0, "spread": 0.1}, "perfect crystal": {"r²SCAN": 13.1, "HSE06": 12.8, "DD-PBE0": 12.9, "PBEsol": 12.9, "spread": 0.3}}}}, "structures": {"of": "Cu as an interstitial, at the boundary, relaxed in r²SCAN", "cell_A": [[8.1664, 6.0868, 0.0], [-8.1664, 6.0868, 0.0], [0.0, 0.0, 29.2771]], "boundary_at_z_A": 14.64, "symbols": "Si Si Si Si Si Si Si Si Si Si Si Si Si Si Si Si Si Si Si Si Si Si Si Si Si Si Si Si Si Si Si Si Si Si Si Si Si Si Si Si Si Si Si Si Si Si Si Si Si Si Si Si Si Si Si Si Si Si Si Si Si Si Si Si Si Si Si Si Si Si Si Si Si Si Si Si Si Si Si Si Si Si Si Si Si Si Si Si Si Si Si Si Si Si Si Si Si Si Si Si Si Si Si Si Si Si Si Si Si Si Si Si Si Si Si Si Si Si Si Si Si Si Si Si Si Si Si Si Si Si Si Si Si Si Si Si Si Si Si Si Si Si Si Si Cu", "lowest_form_A": [[2.72, 2.88, 0.0], [-0.91, 4.26, 0.76], [0.48, 0.05, 1.11], [1.75, 1.85, 1.86], [3.69, 1.85, 27.41], [4.97, 0.05, 28.17], [0.91, 4.26, 28.52], [0.0, 8.96, 0.0], [-3.63, 10.34, 0.76], [-2.25, 6.14, 1.11], [-0.97, 7.94, 1.86], [0.97, 7.94, 27.41], [2.25, 6.14, 28.17], [-1.81, 10.34, 28.52], [5.44, 8.96, 0.0], [1.81, 10.34, 0.76], [3.2, 6.14, 1.11], [4.47, 7.94, 1.86], [6.42, 7.94, 27.41], [7.69, 6.14, 28.17], [3.63, 10.34, 28.52], [0.38, 3.62, 2.58], [1.78, 5.49, 2.95], [3.15, 1.21, 3.64], [-0.98, 3.03, 4.36], [3.11, 4.89, 4.83], [1.76, 0.6, 5.46], [0.41, 2.42, 6.14], [1.76, 4.28, 6.67], [3.11, 0.0, 7.3], [4.48, 1.8, 7.96], [3.14, 3.67, 8.48], [-0.95, 5.48, 9.15], [0.38, 1.2, 9.78], [1.75, 3.05, 10.26], [0.43, 4.88, 10.98], [4.52, 0.59, 11.68], [3.11, 2.46, 12.05], [-0.94, 4.22, 12.77], [-2.22, 6.02, 13.53], [1.79, 1.82, 13.86], [-0.01, 3.2, 14.66], [3.65, 1.83, 15.42], [2.25, 6.05, 15.75], [0.97, 4.24, 16.51], [2.33, 2.46, 17.23], [0.92, 0.59, 17.6], [-0.42, 4.87, 18.3], [3.7, 3.05, 19.01], [-0.4, 1.19, 19.48], [0.96, 5.48, 20.13], [2.31, 3.67, 20.8], [0.96, 1.8, 21.32], [2.33, 0.0, 21.97], [-1.76, 4.28, 22.61], [-0.42, 2.42, 23.13], [3.68, 0.6, 23.81], [2.34, 4.89, 24.45], [0.98, 3.03, 24.91], [2.3, 1.21, 25.63], [-1.78, 5.49, 26.33], [-0.38, 3.62, 26.7], [-2.34, 9.7, 2.58], [-0.94, 11.58, 2.95], [0.42, 7.3, 3.64], [-3.7, 9.12, 4.36], [0.38, 10.98, 4.83], [-0.96, 6.69, 5.47], [-2.31, 8.5, 6.14], [-0.97, 10.37, 6.66], [0.39, 6.09, 7.31], [1.76, 7.89, 7.95], [0.41, 9.76, 8.47], [-3.68, 11.57, 9.15], [-2.33, 7.28, 9.79], [-0.98, 9.15, 10.26], [-2.31, 10.96, 10.98], [1.79, 6.68, 11.67], [0.37, 8.53, 12.04], [-3.7, 10.33, 12.77], [-4.97, 12.14, 13.53], [-0.9, 7.92, 13.88], [-2.72, 9.29, 14.61], [0.9, 7.93, 15.42], [-0.51, 12.1, 15.75], [-1.78, 10.3, 16.51], [-0.38, 8.57, 17.24], [-1.76, 6.69, 17.64], [-3.16, 10.96, 18.3], [0.98, 9.15, 19.03], [-3.11, 7.28, 19.5], [-1.77, 11.57, 20.12], [-0.41, 9.76, 20.81], [-1.76, 7.89, 21.33], [-0.39, 6.09, 21.97], [-4.48, 10.37, 22.61], [-3.13, 8.5, 23.14], [0.96, 6.69, 23.81], [-0.39, 10.98, 24.45], [-1.74, 9.12, 24.92], [-0.42, 7.3, 25.63], [-4.5, 11.58, 26.33], [-3.1, 9.71, 26.7], [3.1, 9.7, 2.58], [4.5, 11.58, 2.95], [5.87, 7.3, 3.64], [1.74, 9.12, 4.36], [5.83, 10.98, 4.82], [4.49, 6.69, 5.47], [3.13, 8.5, 6.14], [4.48, 10.37, 6.66], [5.83, 6.09, 7.31], [7.2, 7.89, 7.95], [5.86, 9.76, 8.47], [1.76, 11.57, 9.14], [3.11, 7.28, 9.79], [4.46, 9.15, 10.25], [3.15, 10.98, 10.96], [7.2, 6.69, 11.64], [5.82, 8.57, 12.04], [1.73, 10.33, 12.73], [0.41, 12.11, 13.51], [4.54, 7.93, 13.86], [2.72, 9.3, 14.64], [6.34, 7.92, 15.4], [5.03, 12.11, 15.77], [3.71, 10.33, 16.55], [5.07, 8.53, 17.23], [3.65, 6.68, 17.61], [2.29, 10.98, 18.31], [6.42, 9.15, 19.02], [2.33, 7.28, 19.49], [3.68, 11.57, 20.14], [5.03, 9.76, 20.8], [3.69, 7.89, 21.32], [5.05, 6.09, 21.97], [0.96, 10.37, 22.62], [2.31, 8.5, 23.13], [6.4, 6.69, 23.81], [5.06, 10.98, 24.45], [3.7, 9.12, 24.91], [5.02, 7.3, 25.63], [0.94, 11.58, 26.33], [2.34, 9.71, 26.7], [2.72, -0.38, 14.64]], "top_of_the_easiest_route_A": [[2.72, 2.88, 0.0], [-0.91, 4.26, 0.76], [0.48, 0.05, 1.11], [1.75, 1.85, 1.86], [3.69, 1.85, 27.41], [4.97, 0.05, 28.17], [0.91, 4.26, 28.52], [0.0, 8.96, 0.0], [-3.63, 10.34, 0.76], [-2.25, 6.14, 1.11], [-0.97, 7.94, 1.86], [0.97, 7.94, 27.41], [2.25, 6.14, 28.17], [-1.81, 10.34, 28.52], [5.44, 8.96, 0.0], [1.81, 10.34, 0.76], [3.2, 6.14, 1.11], [4.47, 7.94, 1.86], [6.42, 7.94, 27.41], [7.69, 6.14, 28.17], [3.63, 10.34, 28.52], [0.38, 3.62, 2.58], [1.78, 5.49, 2.95], [3.15, 1.21, 3.64], [-0.99, 3.03, 4.36], [3.1, 4.9, 4.83], [1.76, 0.61, 5.47], [0.41, 2.42, 6.14], [1.75, 4.29, 6.66], [3.11, 0.01, 7.31], [4.48, 1.81, 7.96], [3.13, 3.67, 8.47], [-0.96, 5.49, 9.15], [0.38, 1.2, 9.79], [1.74, 3.06, 10.26], [0.43, 4.88, 10.98], [4.53, 0.58, 11.69], [3.11, 2.46, 12.04], [-0.96, 4.24, 12.79], [-2.24, 6.04, 13.55], [1.85, 1.75, 13.92], [-0.03, 3.2, 14.69], [3.66, 1.81, 15.43], [2.24, 6.02, 15.74], [0.96, 4.23, 16.55], [2.35, 2.46, 17.24], [0.95, 0.59, 17.61], [-0.43, 4.88, 18.33], [3.71, 3.05, 19.02], [-0.38, 1.19, 19.49], [0.96, 5.48, 20.14], [2.32, 3.66, 20.81], [0.97, 1.8, 21.32], [2.34, -0.0, 21.97], [-1.75, 4.28, 22.62], [-0.41, 2.41, 23.13], [3.68, 0.6, 23.81], [2.34, 4.89, 24.45], [0.98, 3.03, 24.92], [2.3, 1.21, 25.63], [-1.78, 5.49, 26.33], [-0.38, 3.62, 26.7], [-2.34, 9.71, 2.58], [-0.94, 11.58, 2.95], [0.42, 7.3, 3.64], [-3.71, 9.12, 4.36], [0.38, 10.98, 4.82], [-0.96, 6.69, 5.47], [-2.31, 8.51, 6.15], [-0.97, 10.38, 6.66], [0.39, 6.09, 7.31], [1.75, 7.9, 7.94], [0.41, 9.77, 8.47], [-3.69, 11.58, 9.14], [-2.34, 7.29, 9.8], [-0.98, 9.15, 10.25], [-2.31, 10.97, 10.96], [1.77, 6.72, 11.63], [0.37, 8.58, 12.04], [-3.68, 10.33, 12.77], [-4.95, 12.2, 13.46], [-0.91, 7.93, 13.87], [-2.72, 9.3, 14.64], [0.91, 7.92, 15.39], [-0.47, 12.1, 15.76], [-1.75, 10.3, 16.52], [-0.37, 8.54, 17.23], [-1.77, 6.68, 17.62], [-3.14, 10.95, 18.3], [0.99, 9.14, 19.02], [-3.1, 7.28, 19.49], [-1.76, 11.56, 20.13], [-0.41, 9.75, 20.8], [-1.75, 7.89, 21.33], [-0.39, 6.08, 21.98], [-4.47, 10.36, 22.62], [-3.13, 8.5, 23.14], [0.96, 6.69, 23.82], [-0.38, 10.98, 24.45], [-1.74, 9.11, 24.92], [-0.42, 7.29, 25.64], [-4.5, 11.58, 26.33], [-3.1, 9.7, 26.7], [3.1, 9.71, 2.58], [4.5, 11.58, 2.95], [5.87, 7.3, 3.64], [1.74, 9.12, 4.36], [5.83, 10.98, 4.83], [4.48, 6.7, 5.46], [3.13, 8.51, 6.14], [4.48, 10.38, 6.66], [5.83, 6.09, 7.3], [7.19, 7.9, 7.95], [5.85, 9.76, 8.48], [1.76, 11.58, 9.15], [3.11, 7.3, 9.77], [4.46, 9.16, 10.26], [3.14, 10.98, 10.99], [7.21, 6.69, 11.67], [5.82, 8.56, 12.05], [1.75, 10.34, 12.77], [0.43, 12.11, 13.52], [4.54, 7.98, 13.9], [2.7, 9.32, 14.66], [6.34, 7.88, 15.44], [5.0, 12.1, 15.77], [3.69, 10.32, 16.52], [5.06, 8.55, 17.25], [3.67, 6.66, 17.6], [2.3, 10.96, 18.31], [6.42, 9.13, 19.03], [2.34, 7.27, 19.48], [3.68, 11.57, 20.13], [5.03, 9.75, 20.81], [3.69, 7.88, 21.32], [5.06, 6.08, 21.97], [0.97, 10.36, 22.61], [2.31, 8.5, 23.13], [6.4, 6.69, 23.81], [5.06, 10.98, 24.45], [3.71, 9.11, 24.91], [5.02, 7.29, 25.63], [0.94, 11.58, 26.33], [2.35, 9.7, 26.7], [2.01, 4.12, 13.7]]}, "run_times": ["search for forms and paths on the learned potential PET-MAD (145 atoms): 3,331 s on 16 vCPUs (AMD EPYC 9755).", "r²SCAN relaxations of forms, paths and saddles in the DFT code, 47 runs (145 atoms): 17 to 79 s each on one H100.", "search for forms and paths on the learned potential PET-MAD, 7 runs (145 to 217 atoms): 1 to 2,367 s each on 8 vCPUs (AMD EPYC 9755).", "r²SCAN single point, with a search for lower electronic states, in the DFT code, in which at least one calculation stopped for want of memory, 8 runs: 641 to 1,006 s each on 8 vCPUs (AMD EPYC 9755).", "r²SCAN single point, with a search for lower electronic states, in the DFT code, 10 runs (145 to 217 atoms): 17 to 26 s each on one H100.", "r²SCAN single point, with a search for lower electronic states, in the DFT code, 3 runs (144 to 145 atoms): 423 to 1,016 s each on 8 vCPUs (AMD EPYC 9755).", "HSE06 stresses of the perfect crystal, for its lattice, in the DFT code (2 atoms): 7 s on 16 vCPUs (AMD EPYC).", "HSE06 single point, with a search for lower electronic states, in the DFT code, 8 runs (144 to 217 atoms): 20 to 33 s each on one H100.", "r²SCAN electronic permittivity of the perfect crystal (2 atoms): 3 s on 16 vCPUs (AMD EPYC).", "DD-PBE0 stresses of the perfect crystal, for its lattice, in the DFT code (2 atoms): 12 s on 16 vCPUs (AMD EPYC).", "DD-PBE0 single point, with a search for lower electronic states, in the DFT code, 9 runs (144 to 217 atoms): 20 to 34 s each on one H100.", "PBEsol stresses of the perfect crystal, for its lattice, in the DFT code (2 atoms): 3 s on 16 vCPUs (AMD EPYC).", "PBEsol single point, with a search for lower electronic states, in the DFT code, 6 runs (144 to 145 atoms): 328 to 440 s each on 8 vCPUs (AMD EPYC 9755).", "r²SCAN band edges of the perfect crystal (2 atoms): 3 s on 16 vCPUs (AMD EPYC).", "HSE06 band edges of the perfect crystal (2 atoms): 5 s on 16 vCPUs (AMD EPYC).", "DD-PBE0 band edges of the perfect crystal (2 atoms): 5 s on 16 vCPUs (AMD EPYC).", "PBEsol band edges of the perfect crystal (2 atoms): 4 s on 16 vCPUs (AMD EPYC).", "r²SCAN relaxations of forms, paths and saddles in the DFT code, 13 runs (217 atoms): 212 to 2,163 s each on 8 vCPUs (AMD EPYC 9755).", "PBEsol single point, with a search for lower electronic states, in the DFT code, 3 runs (216 to 217 atoms): 13 to 20 s each on one H100.", "r²SCAN single point, with a search for lower electronic states, in the DFT code (216 atoms): 18 s on one H200.", "HSE06 single point, with a search for lower electronic states, in the DFT code (216 atoms): 28 s on one H200."]}